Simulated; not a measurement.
{"formula": "BeSnP2", "space_group": "I-42d", "property": "self-trapping of a carrier as a small polaron", "of": {"carrier": "electron"}, "method": {"name": "r²SCAN supercell at one k-point, searched from several distortions in PBEsol, with the carrier's self-interaction avoided by taking its energy from an orbital of the distorted, neutral cell and its forces from a run with a twentieth of it", "program": "VASP 6.6.1, with our DFT code for the permittivities", "known_error": "In 34 cases in oxides and halides, of which only three were free holes, it agreed with measurement on whether a carrier traps itself."}, "notes": ["A starting distortion around a single atom was calculated for Sn, and for no other element.", "The values leave out spin–orbit coupling.", "The remaining notes are on the crystal's structure and ground state.", "The gap in r²SCAN is typically 20 to 30% too narrow, by our tests."], "structure": {"cell": {"a": 5.408, "c": 10.874}, "sites": [["Be", "4a", 0, 0, 0], ["Sn", "4b", 0, 0, 0.5], ["P", "8d", 0.1986, 0.25, 0.125]], "relaxed_in": "r²SCAN", "starting_structure": "a calculated one from the Materials Project"}, "values": {"trapping_energy_eV": 0.0}, "ground_state": {"method": "r²SCAN", "program": "our DFT code", "energy_above_hull_meV_per_atom": 5, "magnetic_order": "none"}, "notes_on_the_results": {"notes": ["The supercell has 48 atoms, and its images lie 10.1 Å apart. In that cell, at one mean-value k-point, away from Γ, VASP relaxed two starting distortions with PBEsol, in which none bound the electron, and then the likeliest of them with r²SCAN. In r²SCAN, at that k-point, the undistorted cell's lowest empty orbital is 52% on Sn, 38% on P and 10% on Be, counting only what lies within spheres about the atoms, which would miss much of it if it is s-like.", "No self-trapped electron was found. From the likeliest starting structure it spread too far to count as localised in both functionals, even when the forces that it exerts on the atoms were artificially increased. So the trapping energy is given as 0. A large polaron, wider than the cell, isn't ruled out."]}, "run_times": {"this_property": ["Our DFT code, r²SCAN single point (8 atoms, 75 k-points): 6 s on 4 vCPUs (Intel Xeon Platinum 8488C).", "Our DFT code, r²SCAN DFPT Γ-point phonons, permittivity and Born charges with their ground state (8 atoms, 147 k-points, 8×8×8 k-mesh for the density and further k-points of its own for the field's response): 29 s on 16 vCPUs (AMD EPYC)."]}}